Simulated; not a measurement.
{"formula": "La4N2Se2S", "space_group": "C2/m", "property": "electronic permittivity and Born charges", "method": {"name": "HSE06 perturbation theory, with the ions held, on the structure from r²SCAN", "program": "dft", "known_error": "In our tests of HSE06 on 19 crystals without moments, the electronic permittivity was typically 2% from the measured one, and at worst 35% too low."}, "notes": ["The indices and the reflectance, at normal incidence, hold well below the gap and above the vibrations, and the polarisability is by Clausius and Mossotti's relation. A single permittivity is a mean over directions, and the single index and the reflectance follow from the mean electronic permittivity. The principal indices are listed lowest first, and the birefringence is their spread.", "Tensors have x along a and y in the plane of a and b, and a Born tensor is that of the atom at its site's listed position, with a row for each direction of the field. An element's sites are numbered in the structure's order.", "The structure's stability wasn't tested in HSE06.", "The remaining notes are on the crystal's structure and ground state.", "The gap in r²SCAN is typically 20 to 30% too narrow, by our tests."], "caution": "Some of these results are doubtful; see the notes after them.", "values": {"electronic_permittivity": 6.46, "refractive_index": 2.54, "principal_refractive_indices": [2.477, 2.532, 2.617], "birefringence": 0.14, "reflectance_below_the_gap": 0.19, "electronic_polarisability_Å3_per_formula_unit": 34.2, "electronic_permittivity_tensor": [[6.58, 0, 0.34], [0, 6.41, 0], [0.34, 0, 6.4]], "born_charges_e": [{"site": "La1", "mean": 4.0, "tensor": [[4.27, 0, 0.07], [0, 4.35, 0], [0.16, 0, 3.37]]}, {"site": "La2", "mean": 4.0, "tensor": [[4.01, 0, 0.61], [0, 3.63, 0], [0.61, 0, 4.35]]}, {"site": "N", "mean": -3.91, "tensor": [[-4.22, 0, -0.98], [0, -3.78, 0], [-1.02, 0, -3.73]]}, {"site": "Se", "mean": -2.72, "tensor": [[-2.67, 0, -0.05], [0, -2.78, 0], [-0.1, 0, -2.69]]}, {"site": "S", "mean": -2.74, "tensor": [[-2.79, 0, 0.7], [0, -2.84, 0], [0.69, 0, -2.6]]}]}, "structure": {"cell": {"a": 15.572, "b": 4.08, "c": 7.435, "beta": 109.98}, "sites": [["La", "4i", 0.2131, 0, 0.1705], ["La", "4i", 0.4632, 0, 0.2432], ["N", "4i", 0.3277, 0, 0.0183], ["Se", "4i", 0.1275, 0, 0.5377], ["S", "2a", 0, 0, 0]], "relaxed_in": "r²SCAN", "starting_structure": "a calculated one from the Alexandria database"}, "ground_state": {"method": "r²SCAN", "program": "dft", "energy_above_hull_meV_per_atom": 21, "magnetic_order": "none"}, "notes_on_the_results": {"notes": ["Where the gap without exact exchange is narrow or closed, as it is here, HSE06's electronic permittivity can be far off."]}, "run_times": {"this_property": ["HSE06 single point (9 atoms, 36 k-points): 15 s on 16 vCPUs (AMD EPYC).", "HSE06 DFPT permittivity and Born charges with their ground state (9 atoms, 36 k-points, further k-points of its own for the field's response): 2.4 min on 16 vCPUs (AMD EPYC).", "Together these used 42 vCPU-minutes."]}}